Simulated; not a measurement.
{"formula": "Cs3Ni2Cl8", "space_group": "C2", "property": "orbital make-up of the electronic states", "method": {"name": "r²SCAN+U+rVV10 (U = 2.4 eV on Ni), with Löwdin's projections of the states", "program": "our DFT code", "known_error": "In our tests on eleven compounds of Cr to Ni, VASP's U, which acts on other orbitals than our DFT code's, gave the d states 1 to 9 points more of the valence edge, in one made the lowest empty state another band's, and moved the d states' centre up by up to 0.4 eV and the anion's p down by up to 0.6 in the five where those were compared, while another choice of orbitals often changes a share by 10 to 60% of itself."}, "notes": ["Our DFT code projects the states on free atoms' orbitals, made orthogonal by Löwdin's method, and our own script averages over energy, so counts and shares are approximate.", "A shell's centre is the mean energy of the middle 80% of its filled states, over all its element's atoms, and its marks are the means around their 10% and 90% points. Its count includes its share of the bonds, so a formally empty shell has one too.", "Energies are from the Fermi level, and states are counted down to −12 eV, or −17 for Cs 5p and Cl 3p. A shell may have gaps between its marks, so its centre is a mean and needn't be a level. Weight in a distant band can pull a mark far out, and the centre too.", "The U lowers the filled states of the shell that it acts on and raises the empty ones, so these figures depend on its size.", "Densities of states are of both spins, and are converged to about 5%, except beside narrow peaks and in dips. Those at the Fermi level are averaged over about 0.1 eV, so beside a steep edge they take in its tail.", "The empty d shell of Cs isn't projected on, though those of Ca, Sr and Ba are. So the other atoms' figures take in part of that weight, and can read up to about a fifth higher than they would beside one of those three.", "The rest of the states lies in shells that aren't named, such as most elements' outer s, or in no orbital, as between the atoms. Most metals' empty p shells aren't projected on, so their neighbours' counts and shares take in part of that weight.", "These states are calculated without spin–orbit coupling, which would split Cs 5p.", "The remaining notes are on the crystal's structure and ground state.", "r²SCAN+U+rVV10 can choose the wrong magnetic order, or give one to a crystal that really has none.", "With a U, an order of the d orbitals can distort a crystal far more than it really does."], "caution": "The crystal's structure or ground state is in some doubt; see the notes after the results.", "values": {"filled_shells": {"Cs 5p": {"electrons_per_atom": 6.0, "centre_eV": -6.43, "lower_mark_eV": -6.6, "upper_mark_eV": -5.9}, "Ni 3d": {"electrons_per_atom": 8.1, "centre_eV": -3.97, "lower_mark_eV": -5.6, "upper_mark_eV": -1.2}, "Cl 3p": {"electrons_per_atom": 5.6, "centre_eV": -1.79, "lower_mark_eV": -3.8, "upper_mark_eV": -0.8}}, "states_at_the_fermi_level_per_eV_per_atom": 0.36, "mean_states_per_eV_per_atom_in_ranges_from_the_fermi_level": {"−1.5 to 0 eV": 1.21, "−0.3 to 0 eV": 0.26, "0 to 0.3 eV": 0.26, "0 to 1.5 eV": 0.051}, "shares_at_the_fermi_level_percent": {"Cl 3p": 62, "Ni 3d": 37, "the rest": 2}, "states_at_the_fermi_level_per_eV_per_atom_of_its_element": {"Ni 3d": 0.85, "Cl 3p": 0.36}}, "structure": {"cell": {"a": 12.178, "b": 7.187, "c": 10.143, "beta": 114.17}, "sites": [["Cs", "2a", 0, 0, 0], ["Cs", "4c", 0.2067, 0.0359, 0.6285], ["Ni", "4c", 0.0929, 0.5355, 0.7716], ["Cl", "4c", 0.0217, 0.2836, 0.2939], ["Cl", "4c", 0.0222, 0.7827, 0.3187], ["Cl", "4c", 0.1859, 0.5912, 0.0055], ["Cl", "4c", 0.2304, 0.5369, 0.6823]], "relaxed_in": "r²SCAN+U+rVV10 (U = 2.4 eV on Ni)", "starting_structure": "a calculated one from the Alexandria database"}, "ground_state": {"method": "r²SCAN+U+rVV10", "program": "our DFT code", "energy_above_hull_meV_per_atom": 131, "magnetic_order": "antiferromagnetic", "kind_of_order_is_decided_in_this_method": false}, "notes_on_the_results": {"notes": ["Within 1.5 eV of the Fermi level the density of states, per eV and atom and averaged over about 0.1 eV, is highest (2.49) at −1.05 eV. It stays above half of that from −1.58 to −0.68 eV, which reaches beyond those 1.5 eV. Within 1.5 eV of the Fermi level it is lowest (0.000) at +1.10 eV.", "The remaining notes are on the crystal's structure and ground state.", "The crystal's relaxation began in space group R-3m with 13 atoms in the primitive cell, and didn't keep that symmetry.", "The magnetic order is undecided, since the lowest states are too close to rank with confidence.", "The electrons with a U may settle in several states, and this is the lowest that a search found in this cell.", "The ground state's Fermi level lies about 0.2 eV below a gap of about 1.8 eV, with 2 holes between them for every 26 atoms.", "The crystal comes out as a metal with its U, which suits insulators: a U favours moments, and an order of charges or orbitals that would open a gap can be missed."]}, "run_times": {"this_property": ["Our DFT code, r²SCAN+U+rVV10 single point with density of states (26 atoms, 108 k-points, 484-point k-mesh for the density of states, spin-polarised): 9.8 min on 16 vCPUs (Intel Xeon)."]}}